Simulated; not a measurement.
{"material": "amorphous Mg₀.₆Hf₀.₄O₁.₄ on Si₃Ge", "family": "amorphous insulators on silicon, germanium and other cubic channels", "design": {"channel": "Si3Ge", "host": "Mg", "guest": "Hf", "share": 0.4, "nitrogen": 0}, "what": "one periodic stack of amorphous Mg₀.₆Hf₀.₄O₁.₄ and Si₃Ge(001), with two interfaces", "formula": "Hf22Mg33Ge24O93Si64", "method": "A stack is periodic, with two abrupt interfaces on Si₃Ge(001), and has no native oxide, interlayer, hydrogen or fixed charge. The insulator has just enough extra anions to take the electrons of the faces' cut bonds. The channel is an unstrained, ordered cell of eight atoms, and not a random alloy. The insulator was melted and quenched between the faces by the learned potential PET-MAD, with every mass set to 25 u, under restraints that keep the channel whole, its back bonds free of anions, the anions apart and the film unpolarised. Then r²SCAN relaxed it for up to about eight steps at one k-point, with the channel's inner planes held, and lined up the two sides by the potentials at their atoms. The insulator's edges are medians over 6 cells of the glass alone, which PET-MAD quenched and r²SCAN relaxed. They are from PBE0 with 1/ε∞ of exact exchange, in one snapshot of PET-MAD's zero-point and 300 K vibrations. The channel's edges are HSE06's at r²SCAN's lattice, with the valence edge raised as spin–orbit coupling raises r²SCAN's. The code is our DFT code, but for the channel's lattice and spin–orbit shift and the glass's ε∞, which are VASP's.", "check_against_measurements": {"summary": "This method failed its check, against internal photoemission from one group on 12 channels and photoemission from seven groups on silicon. Between channels, a change in the insulator's conduction edge over the channel's valence edge was 0.68 eV off (root mean square), where 0.5 was allowed and predicting no change gives 0.70. A change of insulator was 0.69 eV off for electrons, against 0.64, and 0.87 for holes, against 0.92. Without silica, both were about twice as far off as predicting no change. Against internal photoemission, the conduction edges of insulators other than silica lay 0.5 eV too low on silicon, on average, and 0.5 eV too high on germanium. Barriers for holes were 0.7 eV too high on average, and Al₂O₃'s and HfO₂'s on silicon 0.9 to 2.3 eV too high. Nine of the alloy channels weren't compared, SiGe among them. The channel's gap, which the barrier for electrons subtracts, is unchecked, as are the density, the permittivity and the bonds.", "properties": {}}, "caveats": ["The potential feels no long-range field, and it sets where the ions near the interface end up, and so the interface's dipole. Melting eight pairs again in r²SCAN moved their mean barriers by up to 0.7 eV, and the standard errors leave that out.", "A stack has a gap if r²SCAN gives it over 0.3 eV at its one k-point. The others are averaged in, and the mean is unsound if they are the majority.", "By our own rule, a cell is partly crystallised if its cations' strongest Bragg peak is over half a perfect crystal's. Glassy ones have 0.15 to 0.4 of it, and some lie between.", "The hybrid's gaps of these glasses can miss those of real films by about 2 eV either way. Silica's is 9.9 eV against a measured 8.9 (Afanas'ev and Stesmans, 2000)."], "against_photoemission": "This very pair wasn't compared. In the check's MgO on Si, the insulator's conduction edge over the channel's valence edge is 0.80 eV below one group's measured value, and the barrier for holes is 0.31 eV above what follows from that group's gap of the insulator. This design may miss by another amount.", "this_stack": {"electron_barrier_ev": 1.908, "hole_barrier_ev": 3.39, "r2scan_gap_at_one_k_point_ev": 1.08}, "mean_of_all_stacks": {"electron_barrier_ev": 2.168, "hole_barrier_ev": 3.132, "percent_with_a_gap": 100.0}, "partly_crystallised": false, "strongest_bragg_peak_of_the_cations": 0.217, "mean_atom_of_the_channel_faces": {"bonds_to_insulator_anions": 2.062, "bonds_to_insulator_cations": 0.0, "bonds_along_the_face": 0.0, "share_with_under_four_bonds": 0.0}, "largest_force_left_ev_angstrom": 0.386, "quench_ps": 14.1, "structure_from_learned_potential": {"lattice_angstrom": [[10.99, 0.0, 0.0], [0.0, 10.99, 0.0], [0.0, 0.0, 31.211]], "sites_fractional": [["Si", 0.9825, 0.9807, 0.4374], ["Si", 0.2724, 0.278, 0.4416], ["Si", 0.0277, 0.5267, 0.444], ["Si", 0.2488, 0.7176, 0.439], ["Si", 0.5111, 0.0321, 0.4456], ["Si", 0.7378, 0.2161, 0.4482], ["Si", 0.4759, 0.4878, 0.4416], ["Si", 0.7812, 0.7806, 0.4511], ["Ge", 0.1183, 0.3737, 0.3984], ["Si", 0.3824, 0.137, 0.3975], ["Ge", 0.1297, 0.8661, 0.3989], ["Si", 0.3796, 0.6181, 0.392], ["Ge", 0.628, 0.3688, 0.4044], ["Si", 0.8692, 0.1204, 0.3966], ["Ge", 0.6213, 0.8737, 0.4051], ["Si", 0.8789, 0.6353, 0.403], ["Si", 0.9958, 0.2465, 0.3535], ["Ge", 0.2527, 0.0032, 0.3546], ["Si", 0.0002, 0.7484, 0.3531], ["Ge", 0.2468, 0.4959, 0.3508], ["Si", 0.5056, 0.2559, 0.3528], ["Ge", 0.7436, 0.9952, 0.3532], ["Si", 0.5035, 0.7522, 0.3537], ["Ge", 0.7519, 0.5024, 0.3573], ["Si", 0.1236, 0.1264, 0.3081], ["Si", 0.3764, 0.3736, 0.3081], ["Si", 0.1236, 0.6264, 0.3081], ["Si", 0.3764, 0.8736, 0.3081], ["Si", 0.6236, 0.1264, 0.3081], ["Si", 0.8764, 0.3736, 0.3081], ["Si", 0.6236, 0.6264, 0.3081], ["Si", 0.8764, 0.8736, 0.3081], ["Si", 0.9986, 0.0014, 0.2651], ["Si", 0.2514, 0.2486, 0.2651], ["Si", 0.9986, 0.5014, 0.2651], ["Si", 0.2514, 0.7486, 0.2651], ["Si", 0.4986, 0.0014, 0.2651], ["Si", 0.7514, 0.2486, 0.2651], ["Si", 0.4986, 0.5014, 0.2651], ["Si", 0.7514, 0.7486, 0.2651], ["Ge", 0.1236, 0.3736, 0.221], ["Si", 0.3764, 0.1264, 0.221], ["Ge", 0.1236, 0.8736, 0.221], ["Si", 0.3764, 0.6264, 0.221], ["Ge", 0.6236, 0.3736, 0.221], ["Si", 0.8764, 0.1264, 0.221], ["Ge", 0.6236, 0.8736, 0.221], ["Si", 0.8764, 0.6264, 0.221], ["Si", 0.9986, 0.2486, 0.1761], ["Ge", 0.2514, 0.0014, 0.1761], ["Si", 0.9986, 0.7486, 0.1761], ["Ge", 0.2514, 0.5014, 0.1761], ["Si", 0.4986, 0.2486, 0.1761], ["Ge", 0.7514, 0.0014, 0.1761], ["Si", 0.4986, 0.7486, 0.1761], ["Ge", 0.7514, 0.5014, 0.1761], ["Si", 0.1236, 0.1264, 0.132], ["Si", 0.3764, 0.3736, 0.132], ["Si", 0.1236, 0.6264, 0.132], ["Si", 0.3764, 0.8736, 0.132], ["Si", 0.6236, 0.1264, 0.132], ["Si", 0.8764, 0.3736, 0.132], ["Si", 0.6236, 0.6264, 0.132], ["Si", 0.8764, 0.8736, 0.132], ["Si", 0.0039, 0.9957, 0.0878], ["Si", 0.2497, 0.2528, 0.0854], ["Si", 0.9957, 0.5036, 0.0855], ["Si", 0.2426, 0.7586, 0.0907], ["Si", 0.495, 0.0051, 0.0883], ["Si", 0.7565, 0.2491, 0.09], ["Si", 0.5018, 0.4954, 0.0906], ["Si", 0.7549, 0.7503, 0.0895], ["Ge", 0.1165, 0.3739, 0.0382], ["Si", 0.382, 0.1328, 0.0406], ["Ge", 0.1189, 0.8663, 0.0394], ["Si", 0.3738, 0.6305, 0.0548], ["Ge", 0.6333, 0.3737, 0.0463], ["Si", 0.8846, 0.13, 0.0464], ["Ge", 0.625, 0.8748, 0.048], ["Si", 0.8811, 0.644, 0.0411], ["Si", 0.0155, 0.2175, 0.9949], ["Ge", 0.2458, 0.0138, 0.9938], ["Si", 0.0057, 0.7322, 0.9823], ["Ge", 0.2463, 0.5329, 0.0032], ["Si", 0.5267, 0.2449, 0.9994], ["Ge", 0.7324, 0.027, 0.0052], ["Si", 0.4989, 0.7396, 0.0106], ["Ge", 0.7211, 0.5355, 0.9999], ["Mg", 0.5822, 0.478, 0.6739], ["O", 0.1634, 0.9367, 0.7196], ["O", 0.9081, 0.6619, 0.9506], ["Mg", 0.8056, 0.0743, 0.8264], ["Mg", 0.2726, 0.5706, 0.7529], ["Mg", 0.3414, 0.6886, 0.6653], ["O", 0.684, 0.8589, 0.7907], ["Mg", 0.3121, 0.1545, 0.8968], ["Hf", 0.8556, 0.5669, 0.8994], ["O", 0.5196, 0.5613, 0.4833], ["Mg", 0.1102, 0.6666, 0.5832], ["Hf", 0.0514, 0.6324, 0.8029], ["O", 0.4035, 0.9594, 0.7524], ["O", 0.5139, 0.38, 0.7226], ["Mg", 0.3639, 0.8678, 0.5222], ["O", 0.1926, 0.065, 0.5626], ["Mg", 0.655, 0.4096, 0.583], ["O", 0.3936, 0.5131, 0.7959], ["Hf", 0.984, 0.2983, 0.8928], ["O", 0.7717, 0.9844, 0.9521], ["Mg", 0.3892, 0.6215, 0.5261], ["O", 0.057, 0.0549, 0.4732], ["Hf", 0.8438, 0.635, 0.6128], ["Mg", 0.231, 0.3572, 0.832], ["O", 0.5197, 0.5163, 0.566], ["Hf", 0.4238, 0.9861, 0.6861], ["Hf", 0.3546, 0.349, 0.691], ["O", 0.2361, 0.9886, 0.8096], ["O", 0.9181, 0.6779, 0.6759], ["O", 0.1781, 0.2193, 0.79], ["O", 0.4863, 0.6649, 0.8958], ["Mg", 0.8532, 0.8388, 0.7731], ["Mg", 0.7437, 0.8904, 0.672], ["O", 0.9357, 0.2095, 0.8327], ["O", 0.8896, 0.6637, 0.7738], ["Hf", 0.0617, 0.1369, 0.5289], ["O", 0.7351, 0.2516, 0.5841], ["O", 0.0525, 0.3088, 0.5517], ["Hf", 0.3901, 0.4189, 0.5927], ["Mg", 0.0885, 0.3527, 0.6121], ["O", 0.0178, 0.6475, 0.8666], ["O", 0.8984, 0.4143, 0.7403], ["O", 0.5768, 0.6255, 0.9873], ["O", 0.4222, 0.0069, 0.4864], ["O", 0.2691, 0.314, 0.6336], ["O", 0.5917, 0.9095, 0.7076], ["Hf", 0.0481, 0.8151, 0.687], ["O", 0.7284, 0.263, 0.6917], ["O", 0.3244, 0.7426, 0.4819], ["Mg", 0.8988, 0.9253, 0.9123], ["O", 0.3623, 0.3937, 0.4572], ["O", 0.8877, 0.8951, 0.7135], ["O", 0.4044, 0.8467, 0.6433], ["O", 0.7497, 0.74, 0.4997], ["Mg", 0.0858, 0.3341, 0.7522], ["O", 0.0601, 0.9544, 0.6409], ["Mg", 0.1694, 0.4061, 0.5158], ["Hf", 0.6687, 0.1888, 0.6392], ["O", 0.4841, 0.3478, 0.9658], ["Hf", 0.6367, 0.0545, 0.9099], ["O", 0.8056, 0.2437, 0.4931], ["Mg", 0.548, 0.7607, 0.7496], ["Mg", 0.9178, 0.4367, 0.5445], ["O", 0.4199, 0.8216, 0.9798], ["O", 0.1433, 0.6186, 0.4527], ["O", 0.7471, 0.6745, 0.8678], ["O", 0.1063, 0.467, 0.7971], ["O", 0.5234, 0.4226, 0.8767], ["O", 0.4025, 0.9817, 0.5741], ["Hf", 0.0761, 0.0844, 0.8261], ["O", 0.1152, 0.7141, 0.7421], ["O", 0.0325, 0.4574, 0.9187], ["O", 0.3518, 0.1757, 0.7175], ["O", 0.9385, 0.2389, 0.9509], ["O", 0.8833, 0.891, 0.4643], ["O", 0.2238, 0.2377, 0.4905], ["Mg", 0.3484, 0.1302, 0.5243], ["O", 0.4003, 0.26, 0.5621], ["O", 0.4903, 0.1595, 0.9001], ["O", 0.1318, 0.1333, 0.9843], ["O", 0.9386, 0.7545, 0.5784], ["O", 0.1758, 0.7436, 0.6445], ["O", 0.9996, 0.5187, 0.6001], ["Hf", 0.2335, 0.9114, 0.6074], ["O", 0.7542, 0.114, 0.7665], ["O", 0.5055, 0.7587, 0.5472], ["O", 0.0246, 0.8521, 0.9514], ["O", 0.7524, 0.5179, 0.6598], ["Hf", 0.5109, 0.505, 0.9311], ["O", 0.3653, 0.2349, 0.8368], ["O", 0.3196, 0.5306, 0.9511], ["O", 0.0167, 0.1849, 0.7241], ["O", 0.2323, 0.7894, 0.5615], ["Mg", 0.9351, 0.0679, 0.6173], ["O", 0.9523, 0.9792, 0.796], ["Mg", 0.123, 0.1042, 0.6789], ["O", 0.7784, 0.0447, 0.6443], ["O", 0.7603, 0.9431, 0.8699], ["Hf", 0.2553, 0.8431, 0.7635], ["O", 0.2622, 0.5106, 0.5564], ["Mg", 0.1529, 0.8958, 0.9102], ["Mg", 0.8348, 0.3483, 0.8056], ["Hf", 0.8226, 0.5703, 0.7187], ["Hf", 0.5482, 0.2647, 0.8459], ["O", 0.2789, 0.0524, 0.6507], ["Hf", 0.1599, 0.5905, 0.9107], ["Mg", 0.6355, 0.6245, 0.5275], ["O", 0.365, 0.7202, 0.729], ["Mg", 0.9052, 0.0598, 0.7402], ["Mg", 0.3696, 0.1485, 0.6092], ["O", 0.8653, 0.4173, 0.8625], ["O", 0.5427, 0.3432, 0.6315], ["Mg", 0.613, 0.0034, 0.7633], ["Mg", 0.4023, 0.8252, 0.9202], ["O", 0.6987, 0.7773, 0.6221], ["O", 0.5179, 0.086, 0.6441], ["O", 0.1492, 0.234, 0.8774], ["O", 0.2279, 0.7069, 0.8096], ["Hf", 0.3413, 0.1286, 0.7809], ["O", 0.2228, 0.4232, 0.7219], ["O", 0.6838, 0.9663, 0.5546], ["Mg", 0.8426, 0.8684, 0.54], ["O", 0.7701, 0.5333, 0.563], ["Mg", 0.5538, 0.4846, 0.7718], ["O", 0.4011, 0.5205, 0.6569], ["O", 0.6469, 0.6047, 0.7359], ["O", 0.0085, 0.4751, 0.4923], ["O", 0.7002, 0.1735, 0.8661], ["O", 0.6182, 0.1357, 0.9785], ["O", 0.2515, 0.7495, 0.8961], ["O", 0.0046, 0.2214, 0.6413], ["Mg", 0.7537, 0.1285, 0.5387], ["O", 0.9196, 0.0499, 0.5541], ["O", 0.6266, 0.1187, 0.4634], ["O", 0.2581, 0.5025, 0.8691], ["O", 0.0391, 0.9983, 0.8803], ["Mg", 0.9036, 0.2838, 0.6901], ["Hf", 0.5635, 0.878, 0.5883], ["Mg", 0.6406, 0.2518, 0.7472], ["O", 0.6571, 0.3602, 0.7989], ["Hf", 0.6349, 0.8034, 0.851], ["O", 0.5365, 0.9108, 0.8921], ["O", 0.4908, 0.7461, 0.8127], ["O", 0.2822, 0.9987, 0.9358], ["Hf", 0.3735, 0.6331, 0.8435], ["O", 0.131, 0.6426, 0.9778], ["O", 0.5259, 0.1493, 0.7877], ["O", 0.7135, 0.4989, 0.9422]]}, "structure_after_r2scan": {"lattice_angstrom": [[10.99, 0.0, 0.0], [0.0, 10.99, 0.0], [0.0, 0.0, 31.211]], "sites_fractional": [["Si", 0.9827, 0.9784, 0.4344], ["Si", 0.2743, 0.278, 0.4369], ["Si", 0.0321, 0.526, 0.4404], ["Si", 0.248, 0.7225, 0.4399], ["Si", 0.5193, 0.0302, 0.4434], ["Si", 0.74, 0.2221, 0.4451], ["Si", 0.4757, 0.4894, 0.4394], ["Si", 0.7845, 0.7702, 0.4466], ["Ge", 0.1207, 0.374, 0.3956], ["Si", 0.3858, 0.1331, 0.3962], ["Ge", 0.1322, 0.8669, 0.3978], ["Si", 0.3786, 0.6234, 0.3925], ["Ge", 0.63, 0.3736, 0.4029], ["Si", 0.8707, 0.1213, 0.3956], ["Ge", 0.624, 0.8702, 0.4046], ["Si", 0.8837, 0.6322, 0.3995], ["Si", 0.9961, 0.2464, 0.3522], ["Ge", 0.2541, 0.0034, 0.3534], ["Si", 0.0031, 0.7499, 0.3518], ["Ge", 0.2498, 0.4996, 0.35], ["Si", 0.5067, 0.2561, 0.3522], ["Ge", 0.7438, 0.9953, 0.3526], ["Si", 0.5035, 0.7524, 0.3531], ["Ge", 0.7539, 0.5026, 0.3551], ["Si", 0.1236, 0.1264, 0.3081], ["Si", 0.3764, 0.3736, 0.3081], ["Si", 0.1236, 0.6264, 0.3081], ["Si", 0.3764, 0.8736, 0.3081], ["Si", 0.6236, 0.1264, 0.3081], ["Si", 0.8764, 0.3736, 0.3081], ["Si", 0.6236, 0.6264, 0.3081], ["Si", 0.8764, 0.8736, 0.3081], ["Si", 0.9986, 0.0014, 0.2651], ["Si", 0.2514, 0.2486, 0.2651], ["Si", 0.9986, 0.5014, 0.2651], ["Si", 0.2514, 0.7486, 0.2651], ["Si", 0.4986, 0.0014, 0.2651], ["Si", 0.7514, 0.2486, 0.2651], ["Si", 0.4986, 0.5014, 0.2651], ["Si", 0.7514, 0.7486, 0.2651], ["Ge", 0.1236, 0.3736, 0.221], ["Si", 0.3764, 0.1264, 0.221], ["Ge", 0.1236, 0.8736, 0.221], ["Si", 0.3764, 0.6264, 0.221], ["Ge", 0.6236, 0.3736, 0.221], ["Si", 0.8764, 0.1264, 0.221], ["Ge", 0.6236, 0.8736, 0.221], ["Si", 0.8764, 0.6264, 0.221], ["Si", 0.9986, 0.2486, 0.1761], ["Ge", 0.2514, 0.0014, 0.1761], ["Si", 0.9986, 0.7486, 0.1761], ["Ge", 0.2514, 0.5014, 0.1761], ["Si", 0.4986, 0.2486, 0.1761], ["Ge", 0.7514, 0.0014, 0.1761], ["Si", 0.4986, 0.7486, 0.1761], ["Ge", 0.7514, 0.5014, 0.1761], ["Si", 0.1236, 0.1264, 0.132], ["Si", 0.3764, 0.3736, 0.132], ["Si", 0.1236, 0.6264, 0.132], ["Si", 0.3764, 0.8736, 0.132], ["Si", 0.6236, 0.1264, 0.132], ["Si", 0.8764, 0.3736, 0.132], ["Si", 0.6236, 0.6264, 0.132], ["Si", 0.8764, 0.8736, 0.132], ["Si", 0.0026, 0.9935, 0.0876], ["Si", 0.2478, 0.2526, 0.0857], ["Si", 0.994, 0.5033, 0.0855], ["Si", 0.2428, 0.7582, 0.0906], ["Si", 0.4945, 0.004, 0.0879], ["Si", 0.7537, 0.2498, 0.0897], ["Si", 0.4992, 0.4967, 0.0899], ["Si", 0.7517, 0.7523, 0.0888], ["Ge", 0.1138, 0.3727, 0.0382], ["Si", 0.3753, 0.1291, 0.0407], ["Ge", 0.1137, 0.8588, 0.0389], ["Si", 0.3705, 0.6309, 0.0528], ["Ge", 0.6243, 0.3677, 0.0452], ["Si", 0.8746, 0.1219, 0.0466], ["Ge", 0.6202, 0.873, 0.0456], ["Si", 0.8719, 0.6374, 0.0405], ["Si", 0.0081, 0.2123, 0.9984], ["Ge", 0.2356, 0.0116, 0.9955], ["Si", 0.9917, 0.7205, 0.9838], ["Ge", 0.2391, 0.5326, 0.0024], ["Si", 0.5162, 0.2386, 0.9983], ["Ge", 0.7209, 0.0258, 0.0012], ["Si", 0.494, 0.7383, 0.0072], ["Ge", 0.7105, 0.5275, 0.999], ["Mg", 0.5649, 0.4715, 0.6714], ["O", 0.1905, 0.8954, 0.7086], ["O", 0.906, 0.6488, 0.9466], ["Mg", 0.7763, 0.0373, 0.8236], ["Mg", 0.2636, 0.514, 0.7548], ["Mg", 0.3176, 0.6564, 0.6674], ["O", 0.6581, 0.8371, 0.7883], ["Mg", 0.2887, 0.1411, 0.8989], ["Hf", 0.8442, 0.5499, 0.8988], ["O", 0.5128, 0.559, 0.4825], ["Mg", 0.1199, 0.6327, 0.5755], ["Hf", 0.035, 0.608, 0.7996], ["O", 0.3902, 0.933, 0.7551], ["O", 0.5028, 0.3554, 0.7174], ["Mg", 0.3689, 0.8804, 0.5278], ["O", 0.2355, 0.0492, 0.5499], ["Mg", 0.6644, 0.4065, 0.5891], ["O", 0.3824, 0.4436, 0.795], ["Hf", 0.9666, 0.2782, 0.8968], ["O", 0.7473, 0.9786, 0.9473], ["Mg", 0.3888, 0.6312, 0.5266], ["O", 0.0537, 0.0544, 0.4707], ["Hf", 0.8581, 0.612, 0.6042], ["Mg", 0.1958, 0.329, 0.8311], ["O", 0.5226, 0.5104, 0.5661], ["Hf", 0.3847, 0.9682, 0.6868], ["Hf", 0.3511, 0.3029, 0.6843], ["O", 0.203, 0.9577, 0.8054], ["O", 0.9092, 0.6595, 0.6716], ["O", 0.14, 0.192, 0.7899], ["O", 0.4718, 0.653, 0.8917], ["Mg", 0.8314, 0.8078, 0.7701], ["Mg", 0.7173, 0.8634, 0.6678], ["O", 0.9064, 0.1734, 0.8393], ["O", 0.8708, 0.6282, 0.7682], ["Hf", 0.0837, 0.1197, 0.5275], ["O", 0.7237, 0.232, 0.5828], ["O", 0.0496, 0.2912, 0.5464], ["Hf", 0.3899, 0.4113, 0.5898], ["Mg", 0.0794, 0.3343, 0.6083], ["O", 0.0004, 0.6221, 0.8619], ["O", 0.9111, 0.3997, 0.7193], ["O", 0.5685, 0.62, 0.9843], ["O", 0.4368, 0.0059, 0.4857], ["O", 0.26, 0.2928, 0.6269], ["O", 0.5635, 0.8881, 0.7029], ["Hf", 0.0253, 0.7987, 0.6887], ["O", 0.7198, 0.2162, 0.6863], ["O", 0.3169, 0.7574, 0.4834], ["Mg", 0.8718, 0.899, 0.9118], ["O", 0.367, 0.3893, 0.4519], ["O", 0.8589, 0.8765, 0.7103], ["O", 0.3649, 0.822, 0.6483], ["O", 0.7588, 0.7173, 0.4939], ["Mg", 0.0685, 0.3081, 0.7446], ["O", 0.0309, 0.9316, 0.6428], ["Mg", 0.1631, 0.3989, 0.5135], ["Hf", 0.6332, 0.1672, 0.635], ["O", 0.4734, 0.3384, 0.9632], ["Hf", 0.6085, 0.0376, 0.9042], ["O", 0.8039, 0.2544, 0.4915], ["Mg", 0.5351, 0.7319, 0.7444], ["Mg", 0.8908, 0.3892, 0.5264], ["O", 0.4257, 0.818, 0.9728], ["O", 0.1437, 0.6198, 0.4526], ["O", 0.7366, 0.6617, 0.8674], ["O", 0.0975, 0.4463, 0.7884], ["O", 0.4866, 0.42, 0.8732], ["O", 0.4671, 0.9896, 0.58], ["Hf", 0.0454, 0.0536, 0.826], ["O", 0.0724, 0.7373, 0.751], ["O", 0.0164, 0.4416, 0.9176], ["O", 0.2923, 0.14, 0.7164], ["O", 0.9241, 0.2298, 0.9555], ["O", 0.8883, 0.8806, 0.4601], ["O", 0.2258, 0.2375, 0.4855], ["Mg", 0.3642, 0.1449, 0.5144], ["O", 0.4032, 0.2556, 0.5583], ["O", 0.4681, 0.1527, 0.8974], ["O", 0.1239, 0.131, 0.9841], ["O", 0.9547, 0.7295, 0.5689], ["O", 0.1479, 0.7118, 0.647], ["O", 0.0082, 0.5016, 0.6012], ["Hf", 0.2081, 0.8665, 0.6167], ["O", 0.723, 0.0927, 0.766], ["O", 0.5162, 0.758, 0.5427], ["O", 0.9962, 0.8475, 0.9558], ["O", 0.7407, 0.4932, 0.6489], ["Hf", 0.4987, 0.4963, 0.9316], ["O", 0.3294, 0.2049, 0.836], ["O", 0.3107, 0.5252, 0.9494], ["O", 0.9936, 0.1549, 0.7182], ["O", 0.2445, 0.7745, 0.5652], ["Mg", 0.9083, 0.0435, 0.6139], ["O", 0.922, 0.9572, 0.793], ["Mg", 0.1092, 0.093, 0.6736], ["O", 0.7261, 0.005, 0.6281], ["O", 0.7327, 0.9198, 0.8684], ["Hf", 0.2445, 0.8082, 0.7636], ["O", 0.2578, 0.507, 0.5527], ["Mg", 0.1288, 0.8869, 0.9167], ["Mg", 0.7779, 0.2889, 0.8235], ["Hf", 0.8148, 0.5448, 0.7087], ["Hf", 0.5067, 0.2523, 0.8404], ["O", 0.2545, 0.0315, 0.6407], ["Hf", 0.1426, 0.5788, 0.9091], ["Mg", 0.6363, 0.6123, 0.5252], ["O", 0.3456, 0.6767, 0.73], ["Mg", 0.8719, 0.0435, 0.7375], ["Mg", 0.3506, 0.1245, 0.5997], ["O", 0.8396, 0.3896, 0.8674], ["O", 0.5363, 0.3328, 0.6287], ["Mg", 0.579, 0.9822, 0.7607], ["Mg", 0.3793, 0.8074, 0.9151], ["O", 0.7156, 0.7557, 0.6139], ["O", 0.4684, 0.119, 0.6614], ["O", 0.1266, 0.2138, 0.879], ["O", 0.2286, 0.6564, 0.8051], ["Hf", 0.3052, 0.102, 0.7798], ["O", 0.2204, 0.3817, 0.7161], ["O", 0.7186, 0.9483, 0.5364], ["Mg", 0.8695, 0.8478, 0.5293], ["O", 0.7777, 0.5103, 0.5561], ["Mg", 0.5423, 0.4692, 0.7665], ["O", 0.3862, 0.4985, 0.6527], ["O", 0.6308, 0.579, 0.7242], ["O", 0.007, 0.4647, 0.487], ["O", 0.6654, 0.1563, 0.8568], ["O", 0.6031, 0.1303, 0.9756], ["O", 0.2186, 0.7419, 0.8983], ["O", 0.9934, 0.195, 0.6342], ["Mg", 0.7667, 0.1202, 0.5352], ["O", 0.9397, 0.0358, 0.552], ["O", 0.6316, 0.1232, 0.4592], ["O", 0.2327, 0.4783, 0.8677], ["O", 0.0147, 0.9662, 0.8796], ["Mg", 0.8908, 0.26, 0.6808], ["Hf", 0.6082, 0.877, 0.5772], ["Mg", 0.6207, 0.2304, 0.7431], ["O", 0.6321, 0.3413, 0.7963], ["Hf", 0.6103, 0.773, 0.8485], ["O", 0.5048, 0.8985, 0.882], ["O", 0.5024, 0.6669, 0.8057], ["O", 0.2636, 0.9905, 0.937], ["Hf", 0.3769, 0.5691, 0.841], ["O", 0.119, 0.6315, 0.9768], ["O", 0.4895, 0.1399, 0.7824], ["O", 0.7002, 0.4875, 0.9411]]}, "definitions": "The barrier for holes is the channel's valence edge less the insulator's, and that for electrons is the insulator's conduction edge less the channel's. By our own rule, the glass's valence edge passes over one filled level for every 20 anions, which in oxides usually puts it 0.2 to 0.7 eV under the highest, and with nitrogen can put it further. Its conduction edge passes over up to as many empty levels that are spread over fewer than ten atoms.", "run_times": ["r²SCAN and HSE06 on the channel's crystal in our DFT code (8 atoms): 120 s on 16 vCPUs (Intel Xeon).", "melt, quench and vibrations of the glass with PET-MAD, 6 runs (113 atoms): 3,678 to 3,972 s each on 4 vCPUs (AMD EPYC).", "r²SCAN relaxation of the glass in our DFT code, 6 runs (113 atoms): 161 to 482 s each on 16 vCPUs (AMD EPYC, Intel Xeon).", "levels of the glass in our DFT code, once with HSE06 and twice with dielectric-dependent PBE0, 6 runs (113 atoms): 420 to 601 s each on 16 vCPUs (AMD EPYC).", "melt and quench of the insulator on the channel with PET-MAD, 10 runs (236 atoms): 1,107 to 2,541 s each on 16 vCPUs (AMD EPYC).", "r²SCAN relaxation of the stack in our DFT code, 10 runs (236 atoms): 178 to 485 s each on 16 vCPUs (AMD EPYC, Intel Xeon)."]}